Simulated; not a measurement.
{"formula": "SrCaH4", "space_group": "Pnma", "property": "orbital make-up of the electronic states", "method": {"name": "r²SCAN, with Löwdin's projections of the states", "program": "our DFT code", "known_error": "In our tests on 61 crystals, our DFT code and VASP agreed within 0.05 eV on a centre and 1 point on a share nine times in ten, but another choice of orbitals often changes a share by 10 to 60% of itself, and typically moves a centre by 0.1 eV, or by 0.3 for an early metal's d and 0.7 for a metal's p."}, "notes": ["Our DFT code projects the states on free atoms' orbitals, made orthogonal by Löwdin's method, and our own script averages over energy, so counts and shares are approximate.", "A shell's centre is the mean energy of the middle 80% of its filled states, over all its element's atoms, and its marks are the means around their 10% and 90% points. Its count includes its share of the bonds, so a formally empty shell has one too.", "Energies are from the valence-band top, and states are counted down to −12 eV. A shell may have gaps between its marks, so its centre is a mean and needn't be a level. Weight in a distant band can pull a mark far out, and the centre too.", "The shares of the highest filled and the lowest empty state are means over any states that are degenerate with them. Those within 0.3 eV can differ, since a flatter band nearby can outweigh that state.", "The rest of the states lies in shells that aren't named, such as most elements' outer s, or in no orbital, as between the atoms. Most metals' empty p shells aren't projected on, so their neighbours' counts and shares take in part of that weight.", "The empty d shells of Sr and Ca are projected on for the shares, and not for the counts.", "The d shells of Sr and Ca are wide enough to take in part of the neighbours' states, so their weight in the filled states can be too high.", "The remaining notes are on the crystal's structure and ground state.", "The gap in r²SCAN is typically 20 to 30% too narrow, by our tests."], "structure": {"cell": {"a": 6.11, "b": 3.72, "c": 14.054}, "sites": [["Sr", "4c", 0.2366, 0.25, 0.0688], ["Ca", "4c", 0.2668, 0.25, 0.8104], ["H", "4c", 0.0169, 0.25, 0.9241], ["H", "4c", 0.0301, 0.25, 0.2274], ["H", "4c", 0.1271, 0.25, 0.6612], ["H", "4c", 0.156, 0.25, 0.4315]], "relaxed_in": "r²SCAN", "starting_structure": "a calculated one from the Alexandria database"}, "values": {"filled_shells": {"H 1s": {"electrons_per_atom": 1.6, "centre_eV": -1.4, "lower_mark_eV": -2.8, "upper_mark_eV": -0.5}}, "shares_within_0.3_eV_of_the_valence_band_top_percent": {"H 1s": 68, "Ca 3d": 15, "Sr 4d": 14, "the rest": 2}, "shares_within_0.3_eV_of_the_conduction_band_bottom_percent": {"Sr 4d": 48, "Ca 3d": 34, "H 1s": 2, "the rest": 15}, "shares_of_the_highest_filled_state_percent": {"H 1s": 72, "Ca 3d": 16, "Sr 4d": 11, "the rest": 2}, "shares_of_the_lowest_empty_state_percent": {"Sr 4d": 51, "Ca 3d": 31, "H 1s": 1, "the rest": 18}}, "ground_state": {"method": "r²SCAN", "program": "our DFT code", "energy_above_hull_meV_per_atom": 16, "magnetic_order": "none"}, "run_times": {"this_property": ["Our DFT code, r²SCAN single point with density of states, 2 runs (24 atoms, 84 k-points, 540-point k-mesh for the density of states): 36 to 45 s each on 16 vCPUs (Intel Xeon).", "Of these, the runs added for the analysis of the shells (methods run: r²SCAN) used 9.6 vCPU-minutes.", "Of these, the runs added for the analysis of the band edges (methods run: r²SCAN) used 12 vCPU-minutes.", "A calculation may also rest on runs that weren't added for it."]}}